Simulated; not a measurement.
{"formula": "Ru4Al3B2", "space_group": "P4/mmm", "property": "Bader charges", "method": {"name": "r²SCAN, with Bader's analysis of the density", "program": "our DFT code", "known_error": "In our tests on over 100 crystals, our DFT code's and VASP's mean charges of an element differed by 0.01 e in the median, and by about 0.3 e at most, in perchlorates, where our DFT code's match a calculation with all the electrons."}, "notes": ["Sites are numbered by element in the order of the structure's list, and are given only where an element's atoms differ by 0.05 e or more.", "A Bader charge is not an oxidation state: in a salt it's usually smaller, and in an alloy it also counts how the atoms share the space.", "Our own script averages the atoms' charges, and gives any maximum of the density on a bond between two like atoms of a non-metal or metalloid to those atoms.", "Electrons between the atoms, as in an electride, count as an atom's unless the density has a maximum there."], "values": {"mean_charges_e": {"Ru": -1.28, "Al": 1.97, "B": -0.4}, "charges_of_unlike_sites_e": {"Ru1": -1.81, "Ru2": -0.75, "Al1": 2.29, "Al2": 2.1, "Al3": 1.86}, "mean_basin_volumes_Å3": {"Ru": 18.1, "Al": 5.6, "B": 7.9}}, "structure": {"cell": {"a": 8.483, "c": 2.926}, "sites": [["Ru", "4j", 0.3239, 0.3239, 0], ["Ru", "4l", 0.2551, 0, 0], ["Al", "1b", 0, 0, 0.5], ["Al", "1d", 0.5, 0.5, 0.5], ["Al", "4o", 0.1536, 0.5, 0.5], ["B", "4k", 0.1941, 0.1941, 0.5]], "relaxed_in": "r²SCAN", "starting_structure": "a calculated one from the Materials Project"}, "ground_state": {"method": "r²SCAN", "program": "our DFT code", "energy_above_hull_meV_per_atom": 0, "magnetic_order": "none"}, "run_times": {"this_property": ["Our DFT code, r²SCAN single point with Bader charges (18 atoms, 384 k-points): 57 s on 4 vCPUs (AMD EPYC)."]}}